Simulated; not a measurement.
{"formula": "Cu3N", "space_group": "Pm-3m", "property": "point defect", "of": {"defect": "Li on Cu's site"}, "method": {"name": "r²SCAN supercell at one k-point, searched from several starting structures in PBEsol, corrected for its size, and set against HSE06's band edges", "program": "VASP 6.6.1, with our DFT code for the band edges and the permittivity, and pydefect 0.10.1 for the correction", "known_error": "This sort of defect wasn't checked systematically, but donors' levels deeper than 0.1 eV were 0.4 eV from measured ones on average, and anion vacancies' 0.6 eV; formation energies were 0.5 eV off for Schottky and Frenkel pairs, nearly all in halides, and a like calculation of neutral oxygen vacancies was 0.8 eV off."}, "notes": ["Charges from +2 to −2 were calculated, in a supercell of 64 atoms whose images lie 10.7 Å apart. There, at one mean-value k-point, away from Γ, VASP relaxed eleven defect structures with PBEsol, and then, with r²SCAN, the best at each charge that the defect held. A relaxation stops, often at its first step in the second functional, once it is predicted to gain under 4 meV more in the first or 8 meV in the second, and that gain is counted. One that runs out of steps may have up to 50 meV left. The size correction (after Kumagai and Oba) uses a static permittivity of 12.9.", "Aligned by the mean electrostatic potential, HSE06's valence-band top lies 0.70 eV below r²SCAN's, and its conduction-band bottom 0.09 eV below r²SCAN's, whose gap is 0.25 eV with the supercell's settings. Unless it is said below, a deep level stays put while those edges move, so its depth changes by that edge's shift.", "An electron that might trap itself beside it wasn't sought. Only the nearest neighbours are listed, so longer bonds may be left out."], "caution": "Some of these results are doubtful; see the notes after them.", "values": {"host_band_gap_eV": 0.87, "stable_charges": [0], "transition_levels": [], "formation_energy_with_fermi_level_at_valence_band_top_eV": {"0": -0.59}, "formation_energy_with_fermi_level_in_mid_gap_eV": -0.59, "growth_for_these_energies": {"chemical_potentials_from_elements_at_0_K_eV": {"Li": -0.84, "Cu": 0.0}, "in_equilibrium_with": ["the phases into which the crystal would decompose, in its place", "elemental Cu", "solid LiN₂ from our own calculations"]}}, "structure": {"cell": {"a": 3.788}, "sites": [["Cu", "3c", 0, 0.5, 0.5], ["N", "1b", 0.5, 0.5, 0.5]], "relaxed_in": "r²SCAN", "starting_structure": "a measured one from the Crystallography Open Database"}, "ground_state": {"method": "r²SCAN", "program": "our DFT code", "energy_above_hull_meV_per_atom": 242, "magnetic_order": "none"}, "notes_on_the_results": {"notes": ["Its formation energy is below zero at every Fermi level, so either the crystal takes up this defect in bulk, or a competing phase that would limit it isn't listed.", "The defect is neutral at every Fermi level, with no level in the gap.", "At a charge of 0, it has 2 N at 1.95 Å, where Cu had 2 N at 1.89 Å.", "By these energies the crystal can't form from N₂ at 1000 K and 1 bar (−1.03 eV for N), so, of the growths that its competing phases allow, the one that needs the least of that gas is taken, whether or not it is the best. These energies put the crystal 238 meV per atom above its competing phases of other formulas, so it is taken as level with them, which narrows the chemical potentials' range or fixes them.", "No growth is in equilibrium with so unstable a crystal. Its own atoms' chemical potentials are on average 0.24 eV higher than those that are used, and one element's may be several times that, which would shift the formation energies, but not the levels.", "The remaining notes are on the crystal's structure and ground state.", "Learned potentials relaxed some other structures of this formula and put them higher, and DFT didn't calculate them, so one may still be lower.", "In r²SCAN, a gap as narrow as this crystal's is often half the real one, or less."]}, "run_times": {"this_property": ["Our DFT code, r²SCAN single point (4 atoms, 256 k-points): 4 s on 4 vCPUs (AMD EPYC).", "Our DFT code, HSE06 single point with band energies (4 atoms, 256 k-points, bands at 1 k-point): 12 s on 16 vCPUs (AMD EPYC).", "Our DFT code, HSE06 single point (4 atoms, 256 k-points): 6 s on 16 vCPUs (AMD EPYC).", "Our DFT code, r²SCAN single point with band energies (4 atoms, 500 k-points, bands at 4 k-points): 5 s on 4 vCPUs (AMD EPYC).", "Our DFT code, r²SCAN DFPT Γ-point phonons, permittivity and Born charges with their ground state (4 atoms, 500 k-points, 5,324-point k-mesh for the density and further k-points of its own for the field's response): 89 s on 4 vCPUs (Intel Xeon).", "pydefect, finite-size charge corrections, 10 runs: 2 to 3 s each on 4 vCPUs (AMD EPYC), summing to 27 s.", "Its runs, timed or not, include those on the perfect crystal, and any on an element, but not those behind its hull of competing phases."]}}